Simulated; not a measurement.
{"formula": "K2TeI2Cl4", "space_group": "I4/m", "property": "band gap", "method": {"name": "HSE06, without phonons or spin–orbit coupling, but for the values that name the coupling", "program": "dft", "known_error": "In our tests on 150 semiconductors to which it gave 1 to 4 eV, HSE06 missed the measured gap by 0.3 eV on average, and was up to about 1 eV too narrow in ionic ones."}, "notes": ["The change that spin–orbit coupling makes to the gap is from HSE06 made self-consistent with it.", "In our tests on 16 gaps under 4 eV, HSE06 with the coupling was 0.2 eV narrower than measured on average, and it can be 1 eV narrower in an ionic crystal.", "Coordinates of k are in the reciprocal axes of the conventional cell."], "structure": {"cell": {"a": 7.403, "c": 10.808}, "sites": [["K", "4d", 0, 0.5, 0.25], ["Te", "2a", 0, 0, 0], ["I", "4e", 0, 0, 0.2718], ["Cl", "8h", 0.157, 0.3069, 0]], "relaxed_in": "r²SCAN+rVV10", "starting_structure": "a calculated one, made by putting other elements into a structure from the Materials Project or the Crystallography Open Database and relaxing it with the learned potential PET-OMat"}, "values": {"band_gap_eV": 2.45, "gap_type": "indirect", "valence_top_at": "zone-boundary point k = (0, 0, 1)", "conduction_bottom_at": "zone-boundary point k = (0.5, 0, 0.5)", "least_direct_gap_eV": 2.85, "least_direct_gap_at": "zone-boundary point k = (0.5, 0, 0.5)", "band_gap_with_spin_orbit_eV": 2.31, "least_direct_gap_with_spin_orbit_eV": 2.67}, "ground_state": {"method": "r²SCAN+rVV10", "program": "dft", "energy_above_hull_meV_per_atom": 20, "band_gap_eV": 2.05, "band_gap_with_spin_orbit_eV": 1.93, "magnetic_order": "none"}, "run_times": {"this_property": ["HSE06 single point with band energies, 2 runs (9 atoms): 10 s (16 k-points, bands at 1 k-point) and 13 s (3×3×3 k-mesh, bands at 4 k-points) on 16 vCPUs (AMD EPYC).", "HSE06+SOC single point with band energies (9 atoms, 16 k-points, bands at 1 k-point): 72 s on 16 vCPUs (AMD EPYC).", "Together these used 25 vCPU-minutes."]}}